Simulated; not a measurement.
{"formula": "Li2VBr4", "space_group": "Cmmm", "property": "band gap", "method": {"name": "HSE06, without phonons or spin–orbit coupling", "program": "dft", "known_error": "In our tests on 44 magnetic insulators of 3d metals, HSE06 missed the measured gap, mostly an edge of absorption, by 0.7 eV on average, and was usually too wide."}, "notes": ["Whether the gap is direct is judged in the zone of the magnetic cell, which is twice as large as the crystal's primitive cell and folds its bands.", "Excitations within a partly filled d shell can absorb light far below this gap.", "The remaining notes are on the crystal's structure and ground state.", "r²SCAN+U can choose the wrong magnetic order, or give one to a crystal that really has none."], "caution": "The crystal's structure or ground state is in some doubt; see the notes after the results.", "structure": {"cell": {"a": 7.783, "b": 10.997, "c": 3.834}, "sites": [["Li", "4e", 0.25, 0.25, 0], ["V", "2c", 0.5, 0, 0.5], ["Br", "4g", 0.2622, 0, 0], ["Br", "4j", 0, 0.2584, 0.5]], "relaxed_in": "r²SCAN+U (U = 1 eV on V)", "starting_structure": "a calculated one, made by putting other elements into a structure from the Materials Project or the Crystallography Open Database and relaxing it with the learned potential PET-OMat"}, "values": {"band_gap_eV": 4.23, "gap_type": "direct", "least_direct_gap_eV": 4.23, "sizes_of_the_largest_moments_within_atomic_spheres_μB": {"V": 2.59}}, "ground_state": {"method": "r²SCAN+U", "program": "dft", "energy_above_hull_meV_per_atom": 3, "band_gap_eV": 3.2, "magnetic_order": "antiferromagnetic"}, "notes_on_the_results": {"notes": ["The remaining notes are on the crystal's structure and ground state.", "Learned potentials relaxed some other structures of this formula and put them higher, and DFT didn't calculate them, so one may still be lower."]}, "run_times": {"this_property": ["HSE06 single point with band energies (14 atoms, 3×3×3 k-mesh, bands at 6 k-points, spin-polarised): 14 s on 16 vCPUs (AMD EPYC)."]}}